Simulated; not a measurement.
{"formula": "AgSn2GeSe4", "space_group": "P2/m", "property": "electric field gradients and quadrupole couplings", "method": {"name": "r²SCAN", "program": "dft", "known_error": "In our tests on 74 crystals, 83 quadrupole couplings of various elements lay typically 10% from the measured ones, and within 25% four times in five, though small ones can be far off."}, "notes": ["The gradients are for atoms at rest. Vzz is the tensor's principal value of largest size. A coupling is the size of eQVzz/h, for the isotope's tabulated quadrupole moment Q (Stone, IAEA, INDC(NDS)-0833, 2021). A site's number counts its element's sites in the structure's order.", "Spin–orbit coupling is left out, which can move the gradients at and beside Sn. In our tests it moved some heavy elements' by next to nothing, and Bi's in Bi₂Se₃ by over half."], "caution": "Some of these results are doubtful; see the notes after them.", "values": {"sites": {"Ag": {"Vzz_1e21_V_per_m2": 0.76, "asymmetry": 0.24}, "Sn1": {"Vzz_1e21_V_per_m2": -0.8, "asymmetry": 0.46}, "Sn2": {"Vzz_1e21_V_per_m2": 0.59, "asymmetry": 0.83}, "Ge": {"Vzz_1e21_V_per_m2": -0.7, "asymmetry": 0.11, "Vzz_axis": "towards a neighbouring Se", "isotope": "73Ge", "quadrupole_coupling_size_MHz": 3.34, "highest_NQR_line_MHz": 0.556}, "Se1": {"Vzz_1e21_V_per_m2": -1.62, "asymmetry": 0.03}, "Se2": {"Vzz_1e21_V_per_m2": 1.79, "asymmetry": 0.82}}}, "structure": {"cell": {"a": 7.01, "b": 4.075, "c": 7.087, "beta": 109.55}, "sites": [["Ag", "1a", 0, 0, 0], ["Sn", "1e", 0.5, 0.5, 0], ["Sn", "1g", 0.5, 0, 0.5], ["Ge", "1f", 0, 0.5, 0.5], ["Se", "2m", 0.2366, 0, 0.7409], ["Se", "2n", 0.2393, 0.5, 0.2508]], "relaxed_in": "r²SCAN", "starting_structure": "a calculated one from the Alexandria database"}, "ground_state": {"method": "r²SCAN", "program": "dft", "energy_above_hull_meV_per_atom": 59, "magnetic_order": "none"}, "notes_on_the_results": {"notes": ["At Ge, a coarser mesh of k-points changes the gradient by 11%.", "By Löwdin's projections, Ge's p orbital along the axis of Vzz holds 0.65 electrons, and the two across it 0.64 each on average. These counts move charge from anions to cations, so they compare only between sites with like neighbours, and to about 0.03 electron. In our tests an imbalance of under 0.2 electron followed the gradient poorly.", "At Ag, Sn1, Sn2, Se1 and Se2, a coarser mesh of k-points may change the gradient by up to a quarter, or by 0.04 × 10²¹ V/m² where it is small.", "Where the asymmetry is near 1, Vzz's sign and axis say little."]}, "run_times": {"this_property": ["r²SCAN single point with electric field gradients, 2 runs (8 atoms): 21 s (960 k-points) and 35 s (2,000 k-points) on 16 vCPUs (AMD EPYC).", "r²SCAN single point (8 atoms, 432 k-points): 17 s on 16 vCPUs (AMD EPYC).", "Together these used 19 vCPU-minutes."]}}